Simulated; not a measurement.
{"title": "F₂ breaking the Si–Si back bond of (*O)(*Si)(*SiF)SiF, on Si(100)-(2×1), with one F on each dimer atom", "sort": "cleavage of a back bond", "process": "chemical etching, by neutral molecules or atoms in a vacuum, with no ions, light or solvent", "equation": "(*O)(*Si)(*SiF)SiF + F₂(g) → (*O)(*SiF)SiF₂ + *SiF", "notation": "A star marks an atom that is bound to the rest of the solid, a dot a dangling bond, and (g) one molecule or atom in the gas.", "surface": "Si(100)-(2×1), with one F on each dimer atom. An O atom was put into one of the reacting atom's bonds to the solid.", "molecules": ["F₂, fluorine"], "series": [{"series": "A molecule breaks one of a surface atom's bonds (the proton's relay: none; the surface: Si(100)-(2×1), with one F on each dimer atom; the site: 1; the bond: to *Si (a back bond); the atom's end groups: F; the atom's bonds to the solid: 3; the O atoms in its back bonds: 1)", "what_changes": "the etchant", "here": "F₂"}, {"series": "A molecule breaks one of a surface atom's bonds (the etchant: F₂; the proton's relay: none; the surface: Si(100)-(2×1), with one F on each dimer atom; the site: 1; the atom's end groups: F; the atom's bonds to the solid: 3; the O atoms in its back bonds: 1; the kind of bond: one to the solid)", "what_changes": "the bond", "here": "to *Si (a back bond)"}, {"series": "A molecule breaks one of a surface atom's bonds (the etchant: F₂; the proton's relay: none; the surface: Si(100)-(2×1), with one F on each dimer atom; the site: 1; the bond: to *Si (a back bond); the atom's end groups: F; the atom's bonds to the solid: 3)", "what_changes": "the O atoms in its back bonds", "here": "1"}, {"series": "A molecule breaks one of a surface atom's bonds (the etchant: X₂; the proton's relay: none; the surface: Si(100)-(2×1), with one X on each dimer atom; the site: 1; the bond: to *Si (a back bond); the atom's end groups: X; the atom's bonds to the solid: 3; the O atoms in its back bonds: 1)", "what_changes": "the halogen X", "here": "F"}], "method": {"slab": "The slab was cut from the bulk crystal, with 7 atomic layers and an H-capped back. The lowest 2 layers and their H are held. For this record DFT relaxed all but the 32 held atoms of the slab's 81 (Si₅₆H₁₆OF₈), in a periodic cell of 10.87 by 10.87 Å at 90° (1.18 nm²) that is 25 Å high. The cell's sides and the held atoms' places were set beforehand, with our DFT code, another plane-wave PAW code.", "dft": "Plane-wave PAW DFT in VASP 6.6.1, with a cutoff of 500 eV, a 2×2 mesh of k-points shifted from Γ by 0.5 and 0.5 of a step, Gaussian smearing of 0.01 eV and a dipole correction. Each gas is one molecule in a box, at the same cutoff. The PAW datasets are VASP's F_GW_new, H_GW, O_GW_new and Si, whose projectors are applied in real space on slabs. Structures were converged on r²SCAN+rVV10's own forces, to 0.03 eV/Å unless a doubt says otherwise, by our optimiser, in which a learned potential only chooses the next point. Each energy is then a single point from a fresh start, with its total moment held at a whole number. Where a closed shell on a slab had orbitals that polarise easily, or a narrow gap, a start with opposed moments was tried too, and a triplet if that won, if the gap was narrow or, in r²SCAN+rVV10, if one atom had filled and empty levels close together. A molecule with a small gap was tried at other total moments. Other methods began from r²SCAN+rVV10's moments, and on a slab kept an open shell's total. The lowest state is given, and that search can miss a lower one. The values in HSE06-D3(BJ), rev-vdW-DF2 and RPBE are such single points on r²SCAN+rVV10's structures, and not those methods' own minima or saddles. RPBE has no dispersion term, so can put a state that dispersion binds, as it does a large adsorbed molecule, far too high. Short launches in RPBE start each run, seed its spins, and print the charges of r²SCAN+rVV10's orbitals, which they then hold still. Their energies and forces, of which VASP can warn, aren't used. HSE06's exact exchange is on VASP's coarser grid (PRECFOCK = Fast), which by an estimate puts about 1% of such cases off by 0.02 to 0.05 eV, or over 10% of a small value.", "search": "Paths were searched with the potential PET-MAD (PET-MAD-S 1.6, learned from r²SCAN without spin), with D3(BJ) added. From 1 choice of reacting atoms it relaxed 80 poses with the bonds half made, tried to climb from 16 of them to saddles, and drove the bonds from 26 other starts, and found 0 paths. A path, or another reaction altogether, may exist. Beside those counts, a second search from 40 new starts, with another learned potential, offered DFT no further path. Paths that begin after some other reaction were refused. That was so for 4 of the first search's tries, so another reaction may come first. Products with no other broken bond were also sought from every side of the bond. In a further try DFT led the etchant to the bond along 1 open line, which PET-MAD had helped to choose. On a line, one of the etchant's atoms was held near points 0.2 Å apart while the rest relaxed roughly, and was then let go. Saddles were sought freely from the humps of any line that ended as asked. Of 1 start, none gave the step's new bonds with no other change, and 1 took the etchant to another atom or bond.", "zero_point_terms": "They are harmonic, from the vibrations of 10 atoms at and around the reacting bonds, with all the others held. DFT's are from central differences of 0.03 Å, which soften the turning of an X–H, so that a free H₂'s or HF's reads up to about 200i cm⁻¹. "}, "known_errors": ["Where 17 saddles from the same search were set against experiments, mostly for small molecules on silicon and metals, r²SCAN+rVV10's energy from the gas was off by 0.38 eV on average (70% of their mean size), and too low in 16. Against seven measured activation energies of eliminations from silanes, halodisilanes and germanes in the gas, r²SCAN+rVV10 with zero-point terms was off by 0.18 eV on average (8%), and missed our mark on the changes between like reactions (0.28 eV off, or about 100% of their mean size). On those molecules ωB97M-V (7%) and CCSD(T) (5%) met our marks. The highest step of one atom's removal didn't predict the measured activation energies of eight whole etches of Si and SiO₂, and missed our mark. Three of those, all by halogens or their atoms, had a stage for which no path to a stable product was found, and the other five were off by 0.8 eV on average (about 80%). These checks, and any counts of repeated searches, are from calculations in our DFT code, another code. The quickest 26 of 28 steps that were searched afresh in both codes had the same sort of outcome, though in one a search found only a part of the path. Their r²SCAN+rVV10 barriers and other energies differed by a mean 0.018 eV (under 2%), and by at most 0.05 eV but for two reaction energies (0.13 and 0.28 eV), whose searches probably found different products. The other 2 weren't compared.", "In a random 44 steps with a whole barrier, a harder search from another seed moved that by a mean 0.04 eV (3%), and lowered no highest saddle by over 0.05 eV, but in two it found only a barrier 0.3 or 0.5 eV (5 or 48%) higher. Of eight with a partial or stray path, it lowered one by 1.05 eV (75% of those barriers' mean). Of 11 with no barrier, it gave a saddle in one. ", "Energies are electronic ones, extrapolated to no smearing, with no zero-point, thermal or entropy terms and no spin–orbit coupling. They hold for this slab and coverage, and the slab's size wasn't varied for this case."], "doubts": ["In this step both of the molecule's halves form new bonds. A step in which one atom is taken and the rest escapes as a radical wasn't searched, and may be easier."], "reacting_bonds": {"mechanism_searched": "The reacting Si atom gains F, and the Si atom from which it parts gains F.", "where_the_product's_search_began": "directly", "bonds_to_form": ["Si49–F82", "Si41–F83"], "bonds_to_break": ["F82–F83", "Si49–Si41"]}, "outcome": "No path for this step was found, so the barrier is unknown. The search ended thus: “The search with the potential found no path.” The product is the lowest that a separate search with the potential found, relaxed by DFT. But a freer search for the etchant's first reaction there, which has a record of its own, did find a path on which this bond parts.", "values": [{"quantity": "barrier", "definition": "No path was found.", "eV": null}, {"quantity": "reaction energy", "definition": "The energy of the surface after the step less that of the reactants apart. It's negative where the step releases energy.", "eV": {"r²SCAN+rVV10": -7.83, "HSE06-D3(BJ)": -7.51, "rev-vdW-DF2": -7.36, "RPBE": -6.75}, "agreement": "The slab's 3 methods with dispersion agree on the sign, and span 0.47 eV, or 6% of r²SCAN+rVV10's value. RPBE, without dispersion, has the same sign as r²SCAN+rVV10.", "zero_point_term_to_add_eV": {"r²SCAN+rVV10": 0.08}}], "states": {"about": "All of these are r²SCAN+rVV10's, unless a key names another method. An atom's number is its place in the cell, and a bonded neighbour is any atom within about 1.3 times the sum of the covalent radii, which at a saddle can be a mere contact. Energies count from the surface before the step, with any arriving gas far away. A slab's gap and edges are those of the whole thin slab at its k-points, surface states and underside included, so they aren't the material's own. Those points omit Γ, so they can overstate even the slab's gap, and serve only to compare states. Where a molecule has no bound empty level, its LUMO is a state of its box. The dipole is the whole cell's, and is positive where its positive end is on top. Bader's charges are left out where their basins were doubtful, and on a slab with covalent bonds between like atoms, where their signs can mislead. Hirshfeld's are on another scale, and are usually several times smaller. ", "in_order": [{"state": "the surface before the step", "is": "a minimum", "lengths_Å": {"Si49–Si41": 2.34}, "bonded_neighbours_Å": {"Si41": "Si50 2.33, Si37 2.34, Si49 2.34, Si34 2.37", "Si49": "F73 1.59, O81 1.63, Si41 2.34, Si52 2.41"}, "hirshfeld_charges_e": {"Si41": -0.02, "Si49": 0.33}, "gap_eV": {"r²SCAN+rVV10": 1.66, "HSE06-D3(BJ)": 2.1}, "band_edges_from_the_vacuum_eV": {"r²SCAN+rVV10": {"highest_filled": -6.86, "lowest_empty": -5.2}, "HSE06-D3(BJ)": {"highest_filled": -7.22, "lowest_empty": -5.11}}, "dipole_e_Å": -1.05}, {"state": "the arriving gas", "is": "a molecule of F₂", "lengths_Å": {"F82–F83": 1.4}, "bonded_neighbours_Å": {"F82": "F83 1.40", "F83": "F82 1.40"}, "hirshfeld_charges_e": {"F82": 0.0, "F83": 0.0}, "homo_lumo_gap_eV": {"r²SCAN+rVV10": 4.66, "HSE06-D3(BJ)": 7.13}}, {"state": "the surface after the step", "is": "a minimum", "energy_eV": -7.83, "lengths_Å": {"Si49–F82": 1.58, "Si41–F83": 1.62, "F82–F83": 2.68, "Si49–Si41": 3.9}, "bonded_neighbours_Å": {"Si41": "F83 1.62, Si34 2.33, Si50 2.35, Si37 2.41", "Si49": "F82 1.58, F73 1.58, O81 1.62, Si52 2.33", "F82": "Si49 1.58", "F83": "Si41 1.62"}, "hirshfeld_charges_e": {"Si41": 0.17, "Si49": 0.47, "F82": -0.17, "F83": -0.17}, "gap_eV": {"r²SCAN+rVV10": 1.61, "HSE06-D3(BJ)": 2.07}, "band_edges_from_the_vacuum_eV": {"r²SCAN+rVV10": {"highest_filled": -6.84, "lowest_empty": -5.23}, "HSE06-D3(BJ)": {"highest_filled": -7.22, "lowest_empty": -5.15}}, "dipole_e_Å": -1.03}]}, "structures": {"about": "Positions in Å of the reacting groups and the atoms that hold them, with the vacuum along +z. The minima and saddles are r²SCAN+rVV10's. The slab is periodic in its plane, so two bonded atoms may be printed a cell apart.", "the surface before the step": "Si34 2.72 8.13 12.48; Si37 5.46 5.43 12.25; Si41 4.21 6.76 13.72; Si49 3.57 5.09 15.24; Si50 5.99 7.67 14.92; Si52 5.03 3.19 14.98; F73 3.71 5.59 16.74; O81 2.00 4.76 14.97", "the surface after the step": "Si34 2.74 8.27 12.32; Si37 5.29 5.43 12.38; Si41 4.13 7.04 13.74; Si49 3.60 3.97 16.07; Si50 6.02 7.73 14.95; Si52 5.31 2.78 15.02; F73 2.87 3.06 17.14; O81 2.53 4.38 14.92; F82 4.11 5.27 16.81; F83 3.02 6.77 14.87"}, "run_times": ["relaxations with the learned potential PET-MAD and D3(BJ) (81 atoms): 60 s on 8 vCPUs (AMD EPYC).", "r²SCAN+rVV10 relaxation in VASP, with the learned potential PET-MAD choosing the steps (81 atoms): 659 s on 16 vCPUs (AMD EPYC).", "r²SCAN+rVV10 single point in VASP, after a rough start in RPBE, 12 runs (81 to 83 atoms): 252 to 6,725 s each on 32 vCPUs (AMD EPYC).", "search for the step's paths with the learned potential PET-MAD and D3(BJ), 2 runs (83 atoms): 848 to 4,370 s each on 16 vCPUs (AMD EPYC, Intel Xeon).", "starts for a second search with the learned potential PET-MAD and D3(BJ), 2 runs (83 atoms): 349 to 377 s each on 8 vCPUs (AMD EPYC).", "searches for saddles and their ends with a learned potential, and not DFT, 2 runs (83 atoms): 222 to 227 s each on one shared H100.", "search for the lowest product with the learned potential PET-MAD and D3(BJ) (83 atoms): 204 s on 16 vCPUs (AMD EPYC).", "r²SCAN+rVV10 relaxation in VASP, with the learned potential PET-MAD choosing the steps, 6 runs (81 to 83 atoms): 267 to 2,689 s each on 32 vCPUs (AMD EPYC, Intel Xeon).", "r²SCAN+rVV10 relaxation of a molecule in VASP, with the learned potential PET-MAD choosing the steps (2 atoms): 123 s on 8 vCPUs (AMD EPYC).", "r²SCAN+rVV10 single point of a molecule in VASP, after a rough start in RPBE (2 atoms): 95 s on 8 vCPUs (AMD EPYC).", "rev-vdW-DF2 single point of a molecule in VASP, after a rough start in RPBE (2 atoms): 82 s on 8 vCPUs (AMD EPYC).", "RPBE single point of a molecule in VASP, after a rough start in RPBE (2 atoms): 48 s on 8 vCPUs (AMD EPYC).", "HSE06-D3(BJ) single point of a molecule in VASP, after a rough start in RPBE (2 atoms): 30 s on 8 vCPUs (AMD EPYC).", "rev-vdW-DF2 single point in VASP, after a rough start in RPBE, 6 runs (81 to 83 atoms): 189 to 2,347 s each on 16 vCPUs (AMD EPYC, Intel Xeon).", "RPBE single point in VASP, after a rough start in RPBE, 6 runs (81 to 83 atoms): 187 to 1,472 s each on 16 vCPUs (AMD EPYC).", "HSE06-D3(BJ) single point in VASP, after a rough start in RPBE, 6 runs (81 to 83 atoms): 672 to 1,105 s each on 32 vCPUs (AMD EPYC, Intel Xeon).", "r²SCAN+rVV10 force constants by finite differences in VASP, 8 runs (81 to 83 atoms): 1,990 to 13,177 s each on 32 vCPUs (AMD EPYC, Intel Xeon).", "r²SCAN+rVV10 force constants by finite differences in VASP (2 atoms): 323 s on 8 vCPUs (AMD EPYC).", "r²SCAN+rVV10 search for saddles and their ends in VASP, with the learned potential PET-MAD choosing the steps, 2 runs (83 atoms): 4,762 to 7,399 s each on 32 vCPUs (AMD EPYC).", "search for open lines to the bond with the learned potential PET-MAD and D3(BJ) (83 atoms): 570 s on 16 vCPUs (AMD EPYC).", "r²SCAN+rVV10 search for a direct attack in VASP, with the learned potential PET-MAD choosing the steps (83 atoms): 8,055 s on 32 vCPUs (AMD EPYC).", "search for an intact product with the learned potential PET-MAD and D3(BJ) (83 atoms): 237 s on 16 vCPUs (Intel Xeon)."]}